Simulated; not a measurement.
{"formula": "La2ZrS5", "space_group": "Pnma", "property": "relaxed structure and ground state", "method": {"name": "MS2", "program": "VASP 6.6.1", "in_general": "The crystal is relaxed with density functional theory in VASP, a plane-wave PAW code, using MS2, a meta-GGA functional, with spin. DFT starts from a learned potential's guess (PET-MAD or PET-OMat) where that lies near the starting structure, and from the starting structure too where the guess goes far. A few collinear magnetic orders are tried wherever a moment survives, and the relaxation keeps the starting symmetry unless such an order lowers it. All this is at 0 K, for perfectly ordered crystals, without zero-point energy, spin–orbit coupling, a Hubbard U or long-range dispersion forces. VASP gives the energies, forces and stresses, and our own optimiser moves the atoms and the cell, with the stress corrected for the finite cutoff. In our tests, runs on one structure settled in states up to 0.17 eV per atom apart, and volumes were up to 8% too small."}, "structure": {"cell": {"a": 11.48, "b": 8.227, "c": 7.397}, "sites": [["La", "8d", 0.1712, 0.0015, 0.0586], ["Zr", "4c", 0.0101, 0.25, 0.5733], ["S", "4c", 0.0044, 0.25, 0.9412], ["S", "4c", 0.1925, 0.25, 0.3602], ["S", "4c", 0.2916, 0.25, 0.8402], ["S", "8d", 0.0734, 0.5347, 0.6774]], "relaxed_in": "MS2", "starting_structure": "a measured one from the Crystallography Open Database", "before_relaxation": {"space_group": "Pnma", "cell": {"a": 11.478, "b": 8.201, "c": 7.38}, "sites": [["La", "8d", 0.1712, 0.0018, 0.0584], ["Zr", "4c", 0.01, 0.25, 0.5709], ["S", "4c", 0.0044, 0.25, 0.9423], ["S", "4c", 0.1931, 0.25, 0.3594], ["S", "4c", 0.2915, 0.25, 0.84], ["S", "8d", 0.0736, 0.5347, 0.6777]]}}, "values": {"volume_Å3_per_atom": 21.83, "density_g_per_cm3": 5.03, "formation_energy_eV_per_atom": -2.173, "band_gap_eV": 1.39, "least_direct_gap_eV": 1.39, "magnetic_order": "none"}, "measured": ["Measured at 100 K: a = 11.478 Å, b = 8.201 Å and c = 7.380 Å (Raw and Ibers, Acta Crystallographica E, 2011; COD 2232987). The relaxed volume is 0.6% larger. In the measured cell, the relaxed fractional coordinates put every atom within 0.02 Å of its measured place."], "notes_on_the_results": {"notes": ["Relaxed La₂ZrS₅: space group Pnma, 32 atoms in the primitive cell, 21.83 Å³ per atom, 5.03 g/cm³", "Neighbours: La has 9 S at 2.89 to 3.43 Å. Zr has 7 S at 2.57 to 2.74 Å. S1 has 1 Zr at 2.72 Å and 4 La (2 at 2.89 and 2 at 2.93 Å). S2 has 1 Zr at 2.62 Å and 4 La (2 at 2.98 and 2 at 3.04 Å). S3 has 1 Zr at 2.59 Å and 4 La (2 at 2.95 and 2 at 2.97 Å). S4 has 2 Zr at 2.57 and 2.74 Å (107° apart) and 3 La (1 at 3.05, 1 at 3.07 and 1 at 3.43 Å).", "Formation energy: −2.173 eV per atom, from double hcp La (space group P6_3/mmc), hcp Zr (space group P6_3/mmc) and orthorhombic S₈ (space group Fddd).", "Magnetism: no moments survive from a start with parallel spins.", "Band gap (MS2): 1.39 eV, direct, at Γ."]}, "run_times": {"this_calculation": ["The learned potential PET-MAD, first guess at the structure, which DFT may not use (32 atoms): 15 s on 4 vCPUs (AMD EPYC).", "VASP, MS2 single point (32 atoms, 8 k-points, spin-polarised, light settings): 34 min on 4 vCPUs (Intel Xeon).", "VASP, MS2 single point (32 atoms, 36 k-points): 14 min on 16 vCPUs (AMD EPYC).", "The learned potential PET-OMat, finite-difference Hessian to precondition DFT's relaxation (32 atoms): 14 s on 4 vCPUs (AMD EPYC).", "VASP, MS2 relaxation (32 atoms, 8 k-points, 5 steps): 29 min on 16 vCPUs (AMD EPYC).", "VASP, MS2 single point with band energies (32 atoms, 18 k-points, bands at 65 k-points): 53 min on 16 vCPUs (AMD EPYC).", "Together these used 28 vCPU-hours."]}}